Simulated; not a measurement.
{"fragment": "Al(N(CH3)2)Cl2", "formula": "AlC2H6NCl2", "face": "γ-TiAl(110)", "about": "Part of a network of reactions for the thermal atomic layer deposition of TiAl on itself. The slab was cut from the crystal at rev-vdW-DF2's lattice (a = 2.808, c = 4.064 Å), and is 8.4 Å thick, with its lowest 57% of atoms held and Al outermost. Its indices are those of the usual four-atom cell, whose a is √2 times that one. In rev-vdW-DF2 it had the lowest surface energy, by only 1 to 3%, of 8 endings of 5 low-index faces that aren't polar, each in its smallest cell, at chemical potentials midway between those of the film's equilibria with its two neighbouring solids. In rev-vdW-DF2's tests of this slab with Cl, CO and an adatom, a finer k-mesh than the energies' moved an energy of adsorption by up to 0.02 eV (1.3%), a wider cell (where the site was the same) by 0.02 eV (1.4%), and more held layers by 0.09 eV (6.0%), where the percentages are of those energies' mean size. The film is taken to be this form of the crystal, though it may grow in another, or be amorphous. The clean slab has no moment in rev-vdW-DF2, but r²SCAN+rVV10 has a magnetic state that is 5 meV an atom lower, which isn't used.", "method": "Plane-wave PAW DFT. rev-vdW-DF2 made the structures and vibrations, from starts that learned potentials proposed, and r²SCAN+rVV10, optB88-vdW and RPBE are single points on those structures. optB88-vdW is close kin to rev-vdW-DF2, so their agreement shows little, and RPBE has no dispersion, so it binds large fragments too weakly. A star marks what is adsorbed. Each fragment is alone in its cell on a clean face, where a film that grows is crowded and rough. Energies are electronic, with no zero-point energy unless they say so. The slab is Al48Ti36, with its lowest 48 atoms held, in a cell of 1.37 nm² by 25 Å, with a dipole correction. Its k-mesh is 2×2 shifted for structures and 3×3 for energies, which are extrapolated from a Gaussian smearing of 0.2 eV. Each energy had a search for lower electronic states. rev-vdW-DF2's also tested for a magnet, and the other methods have spin only where it found one. Free molecules and solids were relaxed in rev-vdW-DF2 too, in cells and meshes of their own, and each method has one cutoff for them and the slab. Atoms count as bonded within 1.22 times the sum of their covalent radii plus 0.1 Å, and hollows of different stacking aren't told apart. Wavenumbers are with the slab held still, so by the reduced mass the stretch of a bond to one of its atoms is too low, by up to about half where that atom is much the lighter.", "search": "The learned potential PET-MAD relaxed 112 starts, which were made by docking it at random sites. It then tried 96 changes to the lowest. Another learned potential relaxed 144 more starts. DFT relaxed 5 of the proposed structures.", "known_errors": ["Against 9 binding energies of H, O and small molecules on Ru, Rh and Ir, derived from measurements, the mean absolute error was 0.33 eV (29% of the mean size) in rev-vdW-DF2, 0.49 (43%) in r²SCAN+rVV10, 0.33 (29%) in optB88-vdW and 0.29 (25%) in RPBE. In rev-vdW-DF2, all of them were too strong. RPBE's error is mostly that of NH₃ and two alkanes, which it binds too weakly or not at all. In rev-vdW-DF2, 7 differences between them of over 0.2 eV (0.61 on average) were 25% off, and 100% had the right sign. So rev-vdW-DF2 missed our pass mark (0.2 eV and 25%, with differences under 50% off and 85% right in sign). Trends between faces are barely tested. No measured case had a halogen, a precursor or a large ligand, or was on Mo or a compound.", "In all 26 whole reactions that were checked against tabulated enthalpies (of metal halides, carbonyls and RuO₄), all four methods put the way from the gaseous precursor to the film too far uphill, by a mean 1.6 to 1.9 eV a molecule (47% to 57% of the mean size). Their spread doesn't show this error, and how it's shared among the steps is unknown.", "A random 75 early fragments were searched again, about three times as hard and from another seed. In rev-vdW-DF2 that found a state over 0.1 eV lower (3% of a mean formation energy) in 6 of them, by at most 0.8 eV. The larger ones among them had had about 50 to 65 starts on PET-MAD, where later ones have 112."], "first_starts_that_became_something_else_on_PET-MAD": {"Al(N(CH3)2)Cl* + Cl*": 2}, "adsorption_energy_eV": {"reaction": "Al(N(CH3)2)Cl2(g) → Al(N(CH3)2)Cl2*", "rev-vdW-DF2": -2.45, "r²SCAN+rVV10": -2.61, "optB88-vdW": -2.47, "RPBE": -1.33, "range": "1.28 eV, 58% of their mean size (0.16 eV without RPBE)", "signs": "agree"}, "formation_energy_eV": {"reaction": "Al(solid) + 2 CH4(g) + NH3(g) + 2 HCl(g) → Al(N(CH3)2)Cl2* + 3.5 H2(g)", "rev-vdW-DF2": -2.99, "r²SCAN+rVV10": -2.99, "optB88-vdW": -3.3, "RPBE": -1.31, "range": "1.99 eV, 75% of their mean size (0.31 eV without RPBE)", "signs": "agree"}, "desorption": {"about": "Whole, by detailed balance with an ideal gas, assuming that every collision sticks with no barrier, on 15 sites a nm². It may react sooner. The adsorbate's atoms vibrate harmonically on a rigid slab, with imaginary modes and those under 50 cm⁻¹ raised to that, which understates the entropy of what is loosely bound.", "°C": [200, 300, 400], "rev-vdW-DF2_zero_point_change_on_adsorbing_eV": 0.02, "free_energy_of_adsorption_at_10_Pa_eV": {"rev-vdW-DF2": [-1.02, -0.73, -0.45], "r²SCAN+rVV10": [-1.19, -0.9, -0.62], "optB88-vdW": [-1.04, -0.75, -0.47], "RPBE": [0.1, 0.38, 0.66]}, "log10_rate_constant_per_s": {"rev-vdW-DF2": [-7.0, -2.7, 0.4], "r²SCAN+rVV10": [-8.8, -4.1, -0.9], "optB88-vdW": [-7.2, -2.8, 0.2], "RPBE": [4.8, 7.1, 8.7], "range": [13.6, 11.2, 9.6], "range_without_RPBE": [1.8, 1.4, 1.3]}}, "in_rev-vdW-DF2": {"bonded": "Al to 4 Al and 1 Ti; N to 1 Al; Cl to 1 Al", "bonds_to_the_slab_Å": {"Al1–Al(s)": [2.77, 2.88, 2.98, 3.06], "Al1–Ti(s)": [2.79], "N6–Al(s)": [2.0], "Cl11–Al(s)": [2.38]}, "own_bonds_Å": {"Al1–N6": 1.99, "C2–N6": 1.48, "N6–C7": 1.48, "Al1–Cl11": 2.38, "Al1–Cl12": 2.19}, "bader_charge_e": -1.14, "bader_charges_e": {"Al1": 1.46, "C2": 0.29, "N6": -1.51, "C7": 0.29, "Cl11": -0.88, "Cl12": -0.83}, "work_function_eV": {"clean": 4.29, "with_it": 4.46}, "d_band_centre_of_the_bonded_atoms_when_clean_eV": 1.13, "largest_move_of_a_slab_atom_Å": 0.22, "wavenumbers_cm-1": "42 65 70 89 134 150 162 181 196 196 245 257 298 307 341 426 462 493 882 1019 1075 1090 1137 1205 1386 1415 1416 1434 1437 1451 2892 2907 2956 2972 2991 3005", "structure_Å": "Al1 0.00 0.00 1.56; C2 2.56 -0.42 2.93; H3 2.85 0.53 2.45; H4 2.19 -0.19 3.94; H5 3.47 -1.05 3.01; N6 1.53 -1.13 2.14; C7 1.20 -2.39 2.83; H8 2.10 -3.02 2.92; H9 0.81 -2.19 3.84; H10 0.44 -2.95 2.27; Cl11 -1.84 -1.17 2.51; Cl12 -0.01 1.71 2.92; Ti(s) -0.08 0.11 -1.22; Al(s) 2.03 -1.33 0.21; Al(s) -2.16 -1.30 0.16; Al(s) 1.98 1.54 -0.05; Al(s) -2.12 1.54 -0.02"}, "run_times": ["a search for a fragment's poses with the learned potential PET-MAD (96 atoms): 529 s on 16 vCPUs (AMD EPYC).", "relaxations with a learned potential, and not DFT (96 atoms): 32 s on one shared H100.", "rev-vdW-DF2 relaxation of a slab, 6 runs (84 to 96 atoms): 24 to 311 s each on 16 vCPUs (AMD EPYC, Intel Xeon).", "rev-vdW-DF2 single point on a slab, with a search for lower electronic states, 3 runs (84 to 96 atoms): 22 to 260 s each on 16 vCPUs (AMD EPYC).", "r²SCAN+rVV10 single point on a slab, with a search for lower electronic states, 2 runs (84 to 96 atoms): 85 to 183 s each on 16 vCPUs (AMD EPYC).", "optB88-vdW single point on a slab, with a search for lower electronic states, 2 runs (84 to 96 atoms): 35 to 49 s each on 16 vCPUs (AMD EPYC).", "RPBE single point on a slab, with a search for lower electronic states, 2 runs (84 to 96 atoms): 26 to 52 s each on 16 vCPUs (AMD EPYC, Intel Xeon).", "rev-vdW-DF2 force constants of an adsorbate by finite differences in the DFT code, 2 runs (96 atoms): 431 to 1,626 s each on 16 vCPUs (AMD EPYC, Intel Xeon)."]}